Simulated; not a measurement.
{"formula": "Ca2AlVO5", "space_group": "Cm", "property": "Bader charges", "method": {"name": "r²SCAN+U (U = 1 eV on V), with Bader's analysis of the density", "program": "our DFT code", "known_error": "In our tests on over 100 crystals, our DFT code's and VASP's mean charges of an element differed by 0.01 e in the median, and by about 0.3 e at most, in perchlorates, where our DFT code's match a calculation with all the electrons."}, "notes": ["Sites are numbered by element in the order of the structure's list, and are given only where an element's atoms differ by 0.05 e or more.", "A Bader charge is not an oxidation state: in a salt it's usually smaller, and in an alloy it also counts how the atoms share the space.", "Our own script averages the atoms' charges, and gives any maximum of the density on a bond between two like atoms of a non-metal or metalloid to those atoms.", "The remaining notes are on the crystal's structure and ground state.", "In our tests on oxides, the gap in r²SCAN with a U missed measured ones by 0.5 eV on average, and was about as often too wide as too narrow.", "r²SCAN+U can choose the wrong magnetic order, or give one to a crystal that really has none.", "With a U, an order of the d orbitals can distort a crystal far more than it really does."], "values": {"mean_charges_e": {"Ca": 1.59, "Al": 2.55, "V": 1.92, "O": -1.53}, "charges_of_unlike_sites_e": {"O1": -1.69, "O2": -1.69, "O3": -1.59, "O4": -1.38, "O5": -1.4, "O6": -1.59}, "mean_basin_volumes_Å3": {"Ca": 11.6, "Al": 3.6, "V": 7.6, "O": 14.6}}, "structure": {"cell": {"a": 7.719, "b": 14.328, "c": 5.347, "beta": 133.24}, "sites": [["Ca", "4b", 0, 0.1401, 0], ["Ca", "4b", 0.0642, 0.3597, 0.0596], ["Al", "2a", 0.1082, 0, 0.5714], ["Al", "2a", 0.4564, 0, 0.418], ["V", "4b", 0.0321, 0.25, 0.5405], ["O", "2a", 0.1805, 0, 0.3136], ["O", "2a", 0.3828, 0, 0.0157], ["O", "4b", 0.1033, 0.3961, 0.6323], ["O", "4b", 0.2798, 0.2351, 0.536], ["O", "4b", 0.2844, 0.2343, 0.0403], ["O", "4b", 0.4603, 0.3959, 0.4878]], "relaxed_in": "r²SCAN+U (U = 1 eV on V)", "starting_structure": "a calculated one from the Materials Project"}, "ground_state": {"method": "r²SCAN+U", "program": "our DFT code", "energy_above_hull_meV_per_atom": 0, "magnetic_order": "antiferromagnetic"}, "notes_on_the_results": {"notes": ["The remaining notes are on the crystal's structure and ground state.", "The crystal's relaxation began in space group Ima2 with 18 atoms in the primitive cell, and didn't keep that symmetry."]}, "run_times": {"this_property": ["Our DFT code, r²SCAN+U single point with Bader charges (36 atoms, 128 k-points, spin-polarised): 86 s on 16 vCPUs (AMD EPYC)."]}}